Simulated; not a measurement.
{"formula": "SiC", "space_group": "R3m", "property": "point defect", "of": {"defect": "interstitial Si"}, "method": {"name": "HSE06 supercell at one k-point, with the atoms held where r²SCAN left them after a search in PBEsol, and corrected for its size", "program": "VASP 6.6.1, with our DFT code for the band gap and the permittivities, and pydefect 0.10.1 for the correction", "known_error": "This sort of defect wasn't checked systematically, but donors' levels deeper than 0.1 eV were 0.3 eV from measured ones on average, and anion vacancies' 0.5 eV."}, "notes": ["Charges from +4 to 0 were calculated, in a supercell of 126 atoms whose images lie 9.2 Å apart. There, at one mean-value k-point, away from Γ, VASP relaxed 23 defect structures with PBEsol, and then, with r²SCAN, the best at each charge that the defect held. A relaxation stops, often at its first step in the second functional, once it is predicted to gain under 4 meV more in the first or 8 meV in the second, and that gain is counted. One that runs out of steps may have up to 50 meV left. The size correction (after Kumagai and Oba) uses a static permittivity of 9.8 to 10.2 by axis.", "Each charge's spin was chosen at a k-point that splits degenerate levels, and in PBEsol unless another came close there, so a higher one may be the true one. Only its likeliest places were calculated, so a lower one may have been missed. Only the nearest neighbours are listed, so longer bonds may be left out.", "The remaining notes are on the crystal's structure and ground state.", "The gap in r²SCAN is typically 20 to 30% too narrow, by our tests."], "caution": "Some of these results are doubtful; see the notes after them.", "structure": {"cell": {"a": 3.079, "c": 52.864}, "sites": [["Si", "3a", 0, 0, 0], ["Si", "3a", 0, 0, 0.0953], ["Si", "3a", 0, 0, 0.2381], ["Si", "3a", 0, 0, 0.381], ["Si", "3a", 0, 0, 0.5238], ["Si", "3a", 0, 0, 0.6191], ["Si", "3a", 0, 0, 0.8095], ["C", "3a", 0, 0, 0.0357], ["C", "3a", 0, 0, 0.131], ["C", "3a", 0, 0, 0.2739], ["C", "3a", 0, 0, 0.4168], ["C", "3a", 0, 0, 0.5595], ["C", "3a", 0, 0, 0.6548], ["C", "3a", 0, 0, 0.8453]], "relaxed_in": "r²SCAN", "starting_structure": "a calculated one from the Materials Project"}, "values": {"host_band_gap_eV": 2.74, "stable_charges": [4, 2, 1, 0], "further_charges_may_be_stable": true, "transition_levels": [{"charges": "+4/+2", "above_valence_band_eV": 1.2, "below_conduction_band_eV": 1.54}, {"charges": "+2/+1", "above_valence_band_eV": null, "below_conduction_band_eV": null}, {"charges": "+1/0", "above_valence_band_eV": null, "below_conduction_band_eV": null}]}, "ground_state": {"method": "r²SCAN", "program": "our DFT code", "energy_above_hull_meV_per_atom": 0, "magnetic_order": "none"}, "notes_on_the_results": {"notes": ["VASP then ran HSE06 on five of the defect's structures and on the perfect cell, with the atoms held. Those are the states that were stable in r²SCAN or might become so, and the hybrid hasn't tested any other charge. The valence-band top is the perfect cell's highest level, moved by r²SCAN's step from its k-point to the true top, and the gap of 2.7 eV is HSE06's by our DFT code.", "A carrier is widely spread in the hybrid. In so small a cell its exchange with itself and the size correction then make its level too deep, so that isn't settled.", "As the Fermi level rises through the gap, the defect's charge goes from +4 to +2, then +1, then 0. (+4/+2) lies 1.20 eV above the valence-band top and 1.54 eV below the conduction-band bottom. It takes more than one electron at once (negative U), and there the charge +3 lies 0.23 eV higher. (+2/+1) isn't settled, and came out 2.39 eV above the valence-band top and 0.34 eV below the conduction-band bottom. (+1/0) isn't settled, and came out 2.44 eV above the valence-band top and 0.29 eV below the conduction-band bottom. No negative state was found to be stable in the gap.", "Counting from the valence-band top, the study from r²SCAN's energies, in the same gap, has (+4/+2) at 1.23 eV; (+2/0) at 2.42 eV.", "At a charge of +2, it has 3 C at 1.87 Å. At a charge of +1, with one unpaired electron and 34% of the atoms' spin on six Si and one C, it has 3 C at 1.86 Å. At a charge of 0, it has 3 C at 1.79 to 1.96 Å, and one Si atom has moved 0.7 Å away from it. At a charge of +4, it has 4 C at 1.83 Å.", "At a charge of +1 a carrier has a wide orbital, which in so small a cell gains up to 0.10 eV too much by exchange with itself, so it may be bound that much less.", "No run was made at a negative charge, since the search stops where PBEsol shows no level of the defect's own for more electrons, so such a state isn't ruled out.", "HSE06 often makes so wide a gap too narrow, by a few tenths of an eV or, in the widest, by over 2 eV, so levels may lie further from one edge or both than is given, and one just inside the true gap may be missed."]}, "run_times": {"this_property": ["Our DFT code, r²SCAN single point (14 atoms, 64 k-points): 6 s on 4 vCPUs (AMD EPYC).", "Our DFT code, HSE06 single point with band energies (14 atoms, 64 k-points, bands at 1 k-point): 23 s on 16 vCPUs (AMD EPYC).", "Our DFT code, r²SCAN single point with band energies (14 atoms, 169 k-points, bands at 4 k-points): 10 s on 4 vCPUs (AMD EPYC).", "Our DFT code, r²SCAN DFPT Γ-point phonons, permittivity and Born charges with their ground state (14 atoms, 64 k-points, further k-points of its own for the field's response): 23 s on 16 vCPUs (AMD EPYC).", "pydefect, finite-size charge corrections, 25 runs: 2 to 4 s each on 4 vCPUs, summing to 80 s.", "Its runs, timed or not, include those on the perfect crystal, and the semilocal search for the defect's structures."]}}